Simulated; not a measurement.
{"formula": "Rb2NpBr4Cl2", "space_group": "C2/m", "property": "band gap", "method": {"name": "HSE06, without phonons or spin–orbit coupling", "program": "dft", "known_error": "We have no test on such magnets, and in our tests on four magnetic dioxides of actinides HSE06 missed the measured gap by 0.3 eV on average."}, "notes": ["The least direct gap is taken within one spin.", "Spin–orbit coupling, which is left out, splits a partly filled f shell, and may change this gap markedly.", "Coordinates of k are in the reciprocal axes of the conventional cell.", "The remaining notes are on the crystal's structure and ground state.", "A partly filled 5f shell has several states in r²SCAN, and a calculation can end in one that is up to 0.1 eV per atom above the lowest, with another gap and another ranking of the magnetic orders.", "The ground state's moments on neptunium are the spins alone, without the orbital moments that spin–orbit coupling brings. The real moments on neptunium, and their order, may be quite different, or they may vanish.", "r²SCAN puts the filled 5f levels of neptunium too high and the empty ones too low, so the real gap may be much wider than r²SCAN's, as it was by 1.5 to 2 eV in our tests of three dioxides.", "r²SCAN+rVV10 can choose the wrong magnetic order, or give one to a crystal that really has none."], "caution": "The crystal's structure or ground state is in some doubt; see the notes after the results.", "structure": {"cell": {"a": 12.667, "b": 7.655, "c": 6.181, "beta": 95.49}, "sites": [["Rb", "4i", 0.3395, 0, 0.7224], ["Np", "2a", 0, 0, 0], ["Br", "8j", 0.099, 0.2593, 0.7816], ["Cl", "4i", 0.159, 0, 0.2925]], "relaxed_in": "r²SCAN+rVV10", "starting_structure": "a calculated one from the Alexandria database"}, "values": {"band_gap_eV": 3.06, "gap_type": "indirect, but nearly direct", "valence_top_at": "zone-boundary point k = (0.5, 0.5, −0.5)", "conduction_bottom_at": "zone-boundary point k = (0.5, 0.5, 0)", "least_direct_gap_eV": 3.08, "least_direct_gap_at": "zone-boundary point k = (0.5, 0.5, −0.5)", "band_gap_with_spin_orbit_eV": null}, "ground_state": {"method": "r²SCAN+rVV10", "program": "dft", "energy_above_hull_meV_per_atom": 4, "band_gap_eV": 1.56, "band_gap_with_spin_orbit_eV": 1.47, "magnetic_order": "ferromagnetic", "kind_of_order_is_decided_in_this_method": false}, "notes_on_the_results": {"notes": ["Both edges belong to the majority spin.", "HSE06 with spin–orbit coupling isn't set up here for magnets. The change that the coupling makes in r²SCAN+rVV10 would leave a gap of 2.97 eV, but what it does to this partly filled shell there needn't hold in HSE06.", "The remaining notes are on the crystal's structure and ground state.", "The magnetic order is undecided, since the lowest states are too close to rank with confidence.", "The magnetic order is in doubt, since the runs that ranked the orders may have filled the orbitals differently."]}, "run_times": {"this_property": ["HSE06 single point with band energies, 2 runs (9 atoms, 36 k-points, bands at 4 k-points, spin-polarised): 4.6 to 4.7 min each on 16 vCPUs (Intel Xeon).", "PBEsol+U single point, 2 runs (9 atoms, 9 k-points, spin-polarised): 11 to 14 s each on 4 vCPUs (Intel Xeon).", "PBEsol+U search for the lowest filling of the orbitals (9 atoms, 9 k-points, spin-polarised, light settings): 1.7 min on 4 vCPUs (Intel Xeon).", "Together these used 2.6 vCPU-hours."]}}